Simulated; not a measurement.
{"formula": "Ca5Pd6Sn6", "space_group": "Im-3m", "property": "optical response and colour of a metal", "method": {"name": "r²SCAN", "program": "dft", "known_error": "In our tests on 21 metals, its reflectance near 633 nm missed the measured one by 4 percentage points in the median, but by 19 to 28 in copper, TiN and AuAl₂, and in an earlier test by 38 in VN."}, "notes": ["The spectrum is that of independent particles, without local fields or spin–orbit coupling. The free electrons' damping isn't calculated, but taken as 0.1 eV. The transitions between bands are smeared by 0.1 eV, and their lifetimes, which would smooth peaks and dips, are left out.", "A reflectance is a flat surface's at normal incidence, and the colour is that of its mirror reflection in daylight. They and ε are means over polarisations. The film is free-standing and has that mean ε, and the sunlight is AM1.5G. The sphere is far smaller than the wavelength, and a value for a range is a mean over photon energy. The dip is the lowest clear local minimum from 390 to 750 nm, and its place is only rough.", "The lowest plasmon is taken as the first energy at which ε₁ rises through zero with an ε₂ under 2, or under 5 if that zero is sharp. The strongest peak of energy loss can lie far higher. Over 8 eV ε₁ often grazes zero, so the plasmon can be many eV wide, and another zero could have counted. Its energy hasn't been tested against measurement."], "values": {"unscreened_plasma_energy_of_free_electrons_eV": 3.9, "lowest_plasmon_eV": 12.58, "interband_onset_eV": null, "reflectance_percent": {"450 nm": 38, "550 nm": 52, "633 nm": 54, "650 nm": 52}, "permittivity_at_633_nm": {"ε1": 1.4, "ε2": 21}, "dip_in_reflectance": {"wavelength_nm": 440, "reflectance_percent": 38}, "interband_ε2": {"0.5 eV": 43, "0.75 eV": 13, "1 eV": 9.1, "1.25 eV": 8.8, "1.5 eV": 14, "2 eV": 20, "3 eV": 12, "5 eV": 5.8}, "colour_CIELAB": {"L*": 77, "a*": -3, "b*": 11, "C*": 11}, "sunlight_absorbed_by_an_opaque_piece_percent": 49, "daylight_through_a_10_nm_film_percent": 28, "absorption_of_a_small_sphere_in_water_um2_per_um3": {"400 to 700 nm": 19, "700 to 1350 nm": 8.0}, "mean_interband_ε2_from_800_to_2500_nm": 14}, "structure": {"cell": {"a": 9.199}, "sites": [["Ca", "2a", 0, 0, 0], ["Ca", "8c", 0.25, 0.25, 0.25], ["Pd", "12d", 0.25, 0, 0.5], ["Sn", "12e", 0.3403, 0, 0]], "relaxed_in": "r²SCAN", "starting_structure": "a guess, made by putting other elements into another crystal's structure, and relaxing or resizing it with learned potentials"}, "ground_state": {"method": "r²SCAN", "program": "dft", "energy_above_hull_meV_per_atom": 22, "magnetic_order": "none"}, "notes_on_the_results": {"notes": ["The mean ε₁ first rises through zero at 1.15 eV, but with an ε₂ of 9.5 that is too damped to count as a plasmon. The lowest zero that is sharp, or has little loss, is the plasmon at 12.58 eV.", "Up to 8 eV, the mean ε₂ of the transitions between bands has a local peak of 21 at 1.9 eV. It is already over 1 at 0.3 eV, the lowest energy that is looked at, so no onset is given. A clear window, in which it stays under 1 just above the plasmon, is looked for only where the plasmon lies under 5 eV.", "Between 0.5 and 5 eV, a small sphere of it in water absorbs with its most prominent peak at 2.64 eV, where its cross-section for each volume is 29 μm² per μm³ and ε is −1.1 + 9.2i. By 5 eV that cross-section has risen further, to 79. The sphere's plasmon needs ε₁ near −3.5 and a small ε₂."]}, "run_times": {"this_property": ["r²SCAN single point with independent-particle optics (17 atoms, 6×6×6 k-mesh, 286 bands, k·p interpolation between the k-points): 5.4 min on 4 vCPUs (Intel Xeon)."]}}